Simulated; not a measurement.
{"formula": "SrB2S4", "space_group": "R-3", "property": "band gap", "method": {"name": "HSE06, without phonons or spin–orbit coupling, but for the values that name the coupling", "program": "dft", "known_error": "In our tests on 150 semiconductors to which it gave 1 to 4 eV, HSE06 missed the measured gap by 0.3 eV on average, and was up to about 1 eV too narrow in ionic ones."}, "notes": ["Coordinates of k are in the reciprocal axes of the conventional cell.", "The remaining notes are on the crystal's structure and ground state.", "A real form can lie above another if it is made at high pressure or temperature. DFT can also misrank two forms, as r²SCAN puts rutile above anatase, and hcp Co above bcc."], "structure": {"cell": {"a": 8.688, "c": 21.79}, "sites": [["Sr", "3a", 0, 0, 0], ["Sr", "6c", 0, 0, 0.1937], ["B", "18f", 0.0331, 0.2158, 0.5816], ["S", "18f", 0.0351, 0.2304, 0.4145], ["S", "18f", 0.0437, 0.28, 0.9073]], "relaxed_in": "r²SCAN", "starting_structure": "a measured one from the Crystallography Open Database"}, "values": {"band_gap_eV": 3.94, "gap_type": "direct", "valence_top_at": "zone-boundary point k = (0, 0.5, 1)", "conduction_bottom_at": "zone-boundary point k = (0, 0.5, 1)", "least_direct_gap_eV": 3.94, "band_gap_with_spin_orbit_eV": 3.94}, "ground_state": {"method": "r²SCAN", "program": "dft", "energy_above_hull_meV_per_atom": 13, "band_gap_eV": 3.32, "magnetic_order": "none"}, "notes_on_the_results": {"notes": ["Spin–orbit coupling doesn't change the gap in r²SCAN on this structure, and so is taken not to change HSE06's.", "The remaining notes are on the crystal's structure and ground state.", "The crystal lies 13 meV per atom above another structure of this formula, a measured one (COD 4027828) in space group P2_1/c."]}, "run_times": {"this_property": ["HSE06 single point (21 atoms, 16 k-points): 17 s on 16 vCPUs (AMD EPYC).", "r²SCAN+SOC single point with band energies (21 atoms, 3×3×3 k-mesh, with a search for the band edges over many further k-points): 3.9 min on 16 vCPUs (AMD EPYC).", "Together these used 67 vCPU-minutes.", "Of these, the runs added for a study of the band edges with spin–orbit coupling (methods run: r²SCAN+SOC) used 62 vCPU-minutes.", "A calculation may also rest on runs that weren't added for it."]}}